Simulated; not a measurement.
{"material": "amorphous SiO₂/largely crystalline HfO₂ with an oxide layer of 75% Be and 25% Tb", "family": "dipole layers between amorphous silica and largely crystalline hafnia", "design": {"dopant": "Be", "codopant": "Tb", "share": 25}, "added_cations_1e14_per_cm2": {"Be": 5.44, "Tb": 1.81}, "method": "Learned potentials made this structure. NEP89 quenched the two films, and PET-MAD relaxed them, and then, with every mass set to 25 u, melted the middle of the stack at 5000 K, held it at 3200 K for 4.5 ps, cooled it to 1400 K in 9 ps and then to 100 K, and relaxed it. r²SCAN in our DFT code at 500 eV (PAW, Γ point, dipole correction) then relaxed it for up to 12 steps, towards 0.12 eV/Å. Atoms tagged 0 stayed where the potentials put them, and those tagged 2 moved as one body. The undoped stacks' and crystalline oxides' values were calculated beforehand in our DFT code, with the same PAW files. A threshold shift is the vacuum step of a blank, which is the same stack with a layer of HfO₂, less this stack's. The learned potential is poor for open 4f shells, so it melted Y in place of Tb, and only the DFT relaxation tells the two apart. There Tb is trivalent, with its 4f electrons held in the core, so their levels are left out of the gap.", "check_against_measurements": "This method missed its check: for six elements, differences between mean shifts were 0.32 V off, where 0.25 was allowed and predicting no change gives 0.44. That supports a large change's direction, and not its size. The other quantities are unchecked. No measured shift was compared for Be. No measured shift was compared for Tb.", "limits": "There is no silicon channel, gate metal or fixed charge, and the layer was put at the interface by hand. The potentials have no explicit long-range electrostatics. PET-MAD's energies favour large dipoles more than r²SCAN's do, so it probably exaggerates differences between layers. The slab's free faces can set its gap. The melt's height is fixed by an assumed volume for each oxide, which the added thickness mostly repeats.", "note": "This is one small glass. Its step scatters from glass to glass by 0.6 to 1.2 V, depending on the layer, so only the mean of many is a prediction. A state's shares are as our DFT code divides it among the atoms, and another division would give other shares.", "caution": "Some of these results are doubtful; see the notes after them.", "zero_of_the_shifts": "The blank only adds HfO₂ to HfO₂, which should shift nothing, yet its vacuum step lies 0.26 ± 0.05 V from that of the stack with no layer, for an unknown cause. So the zero of these shifts is unsure by about that much, and those from the blank were mostly more negative than the measured ones. This layer's mean shift is negative from the blank and positive from the stack with no layer, so the calculation doesn't show which way it moves a threshold.", "threshold_shift_of_all_cells_V": {"mean": -0.131, "standard_error": 0.073, "cells": 128, "mean_from_the_stack_with_no_layer": 0.133}, "r2SCAN": {"vacuum_step_hafnia_less_silica_eV": -3.088, "slab_gap_eV": 2.905, "highest_filled_state_shares": {"O": 0.94, "Si": 0.03, "Hf": 0.0, "Tb": 0.0, "Be": 0.02}, "lowest_empty_state_shares": {"O": 0.4, "Si": 0.0, "Hf": 0.59, "Tb": 0.0, "Be": 0.0}, "threshold_shift_V": 1.985, "largest_force_left_eV_per_angstrom": 0.078, "dopants": {"Be": {"effective_coordination_number": 3.23, "oxygen_bond_angstrom": 1.583, "share_of_its_oxygens_on_Si": 0.53, "share_of_its_oxygens_on_Hf": 0.41}, "Tb": {"effective_coordination_number": 4.94, "oxygen_bond_angstrom": 2.24, "share_of_its_oxygens_on_Si": 0.55, "share_of_its_oxygens_on_Hf": 0.73}}, "Si_O_Si_bridges": 40, "oxygens_on_one_Si": 16, "O_O_bonds": 0}, "structure_from_the_learned_potentials": {"cell_angstrom": [10.5, 10.5, 28.0], "elements": "O Si O Si O O Si Si O Si O Si O O O O Si O O O O Si Si O O O Si O O O O O Si O O O O Si O O O O Si O O Si Si Si O O O Si O O Si O O O O O O Si Si O O O O O Si Si Si Si O O O O O Hf O Hf O Hf O O O O Hf O O O Hf O O O Hf Hf O O O O O Hf O O O Hf O O O O O Hf Hf Hf Hf Hf Hf O O Hf O O O O Hf Hf O Hf O O Hf O Hf O O O O Hf Hf Hf O O O O O O O O Tb Be Tb O O Be Be Be Be O O O Be", "tags": "11000111100000111010100001100110101010001001010000001100100111111111110012121112111122121221121111122122122212211212212221221212222211112212121111111111111111111", "positions_angstrom": [[7.842, 9.115, 13.51], [7.323, 3.673, 10.773], [5.775, 4.204, 5.627], [0.482, 7.724, 6.27], [7.397, 4.171, 7.637], [3.067, 3.576, 9.983], [5.293, 10.476, 10.819], [6.485, 10.044, 13.674], [4.8, 5.29, 12.502], [7.151, 4.893, 6.19], [1.87, 5.605, 8.505], [2.647, 4.184, 8.516], [4.549, 8.046, 6.528], [10.038, 4.964, 7.502], [6.764, 2.636, 9.677], [6.681, 5.198, 10.612], [6.347, 6.659, 9.939], [0.224, 9.252, 5.726], [7.664, 7.607, 9.698], [6.677, 8.81, 7.641], [5.563, 10.141, 12.388], [1.114, 0.074, 6.178], [10.056, 5.0, 5.87], [2.691, 8.866, 8.431], [0.391, 0.531, 7.546], [1.287, 6.782, 12.744], [3.336, 2.394, 11.09], [0.072, 7.45, 7.846], [1.223, 1.496, 5.397], [10.431, 5.863, 10.102], [0.101, 9.424, 14.511], [8.544, 4.627, 5.366], [2.82, 8.627, 10.035], [0.797, 4.043, 5.39], [4.656, 1.478, 10.754], [3.434, 2.932, 5.681], [6.668, 10.125, 9.944], [5.918, 7.465, 7.159], [4.088, 4.281, 7.78], [10.306, 6.548, 5.388], [1.736, 7.411, 15.19], [8.363, 1.619, 7.732], [0.286, 5.98, 8.526], [0.576, 3.378, 11.142], [2.669, 10.062, 6.232], [4.069, 4.286, 13.525], [9.507, 0.617, 8.354], [7.537, 9.067, 8.986], [5.611, 6.534, 8.451], [2.092, 7.518, 6.218], [8.942, 9.605, 8.459], [4.738, 3.371, 6.584], [8.827, 3.894, 10.291], [10.039, 1.266, 9.743], [7.131, 2.637, 8.121], [1.788, 3.089, 7.644], [9.614, 5.091, 12.549], [5.706, 2.26, 7.354], [6.842, 6.506, 6.222], [3.559, 3.016, 12.611], [1.392, 8.805, 10.748], [0.456, 1.752, 10.993], [2.447, 6.699, 13.84], [4.131, 9.503, 10.344], [2.049, 1.382, 11.014], [3.106, 7.143, 10.757], [3.778, 7.448, 13.368], [5.779, 9.351, 15.002], [0.178, 7.957, 15.191], [10.018, 4.616, 11.118], [1.808, 2.898, 6.006], [3.081, 8.616, 6.866], [0.507, 0.682, 16.831], [1.928, 9.068, 22.63], [9.433, 1.725, 14.894], [5.428, 9.066, 22.626], [5.205, 8.034, 18.06], [0.166, 6.96, 18.51], [3.58, 5.522, 16.984], [3.679, 2.668, 22.192], [3.461, 2.942, 16.872], [3.631, 1.575, 18.469], [5.118, 3.879, 14.808], [7.355, 6.07, 16.789], [3.681, 4.138, 20.801], [7.18, 4.137, 20.81], [5.132, 4.128, 16.948], [1.937, 6.625, 22.575], [9.02, 8.093, 18.948], [0.178, 4.141, 20.814], [7.177, 2.664, 22.197], [1.862, 2.791, 18.79], [6.812, 0.862, 16.824], [8.927, 6.624, 22.582], [3.751, 6.762, 18.552], [0.088, 1.735, 18.55], [3.598, 10.49, 16.976], [7.463, 8.805, 17.278], [1.927, 5.513, 19.0], [1.932, 3.816, 22.622], [7.182, 1.412, 20.611], [5.65, 9.81, 17.016], [3.686, 6.666, 20.616], [0.17, 1.415, 20.616], [5.276, 2.832, 18.58], [5.431, 5.255, 21.098], [0.176, 9.386, 20.816], [7.181, 6.664, 20.62], [7.265, 5.926, 13.475], [3.677, 9.386, 20.81], [8.926, 3.815, 22.63], [8.905, 4.489, 17.03], [1.876, 4.272, 17.363], [3.679, 7.917, 22.203], [1.77, 9.657, 17.253], [0.178, 7.92, 22.21], [8.928, 5.256, 21.106], [1.858, 0.218, 18.953], [5.429, 1.372, 22.562], [7.178, 7.916, 22.206], [3.677, 1.411, 20.61], [8.919, 0.269, 18.847], [7.18, 9.384, 20.812], [5.43, 6.622, 22.576], [9.298, 0.188, 13.689], [0.176, 2.668, 22.2], [5.393, 0.294, 18.934], [5.429, 10.5, 21.093], [0.18, 6.667, 20.624], [8.926, 9.067, 22.634], [1.926, 0.003, 21.099], [5.426, 3.814, 22.623], [7.213, 7.042, 18.492], [2.088, 8.021, 18.405], [0.252, 5.591, 17.061], [8.886, 5.605, 18.895], [1.926, 1.376, 22.567], [8.926, 0.004, 21.1], [7.105, 1.875, 18.444], [1.931, 5.257, 21.1], [7.068, 3.223, 12.258], [8.924, 1.373, 22.573], [0.226, 3.113, 16.794], [5.482, 5.556, 18.87], [5.687, 7.217, 11.319], [2.811, 5.1, 14.229], [8.857, 4.505, 15.064], [0.096, 8.365, 16.839], [7.295, 7.428, 14.924], [8.629, 9.374, 18.184], [7.342, 3.108, 14.336], [10.194, 1.038, 12.231], [8.914, 2.87, 18.523], [1.61, 7.438, 11.441], [8.963, 5.57, 13.815], [4.228, 6.927, 11.938], [10.479, 1.854, 15.911], [7.066, 3.439, 16.857], [7.244, 0.939, 13.93], [9.456, 7.014, 14.738], [6.248, 5.839, 12.272]]}, "structure_after_r2SCAN": {"cell_angstrom": [10.5, 10.5, 28.0], "elements": "O Si O Si O O Si Si O Si O Si O O O O Si O O O O Si Si O O O Si O O O O O Si O O O O Si O O O O Si O O Si Si Si O O O Si O O Si O O O O O O Si Si O O O O O Si Si Si Si O O O O O Hf O Hf O Hf O O O O Hf O O O Hf O O O Hf Hf O O O O O Hf O O O Hf O O O O O Hf Hf Hf Hf Hf Hf O O Hf O O O O Hf Hf O Hf O O Hf O Hf O O O O Hf Hf Hf O O O O O O O O Tb Be Tb O O Be Be Be Be O O O Be", "tags": "11000111100000111010100001100110101010001001010000001100100111111111110012121112111122121221121111122122122212211212212221221212222211112212121111111111111111111", "positions_angstrom": [[7.714, 9.124, 13.35], [7.278, 3.703, 10.741], [5.775, 4.204, 5.627], [0.482, 7.724, 6.27], [7.397, 4.171, 7.637], [3.044, 3.621, 9.997], [5.253, 10.524, 10.712], [6.353, 10.039, 13.514], [4.62, 5.327, 12.413], [7.151, 4.893, 6.19], [1.87, 5.605, 8.505], [2.647, 4.184, 8.516], [4.549, 8.046, 6.528], [10.038, 4.964, 7.502], [6.761, 2.626, 9.674], [6.596, 5.21, 10.594], [6.305, 6.688, 9.931], [0.224, 9.252, 5.726], [7.634, 7.625, 9.738], [6.677, 8.81, 7.641], [5.392, 10.128, 12.279], [1.114, 0.074, 6.178], [10.056, 5.0, 5.87], [2.691, 8.866, 8.431], [0.391, 0.531, 7.546], [1.125, 7.024, 12.773], [3.3, 2.413, 11.057], [0.072, 7.45, 7.846], [1.223, 1.496, 5.397], [10.416, 5.887, 10.096], [-0.043, 9.475, 14.366], [8.544, 4.627, 5.366], [2.766, 8.709, 10.022], [0.797, 4.043, 5.39], [4.628, 1.532, 10.7], [3.434, 2.932, 5.681], [6.668, 10.16, 9.92], [5.918, 7.465, 7.159], [4.088, 4.281, 7.78], [10.306, 6.548, 5.388], [1.593, 7.514, 15.178], [8.363, 1.619, 7.732], [0.286, 5.98, 8.526], [0.542, 3.399, 11.116], [2.669, 10.062, 6.232], [3.891, 4.345, 13.452], [9.507, 0.617, 8.354], [7.537, 9.067, 8.986], [5.611, 6.534, 8.451], [2.092, 7.518, 6.218], [8.942, 9.605, 8.459], [4.738, 3.371, 6.584], [8.782, 3.946, 10.282], [10.01, 1.284, 9.74], [7.131, 2.637, 8.121], [1.788, 3.089, 7.644], [9.608, 5.128, 12.525], [5.706, 2.26, 7.354], [6.842, 6.506, 6.222], [3.454, 3.016, 12.6], [1.348, 8.976, 10.728], [0.441, 1.775, 10.96], [2.314, 6.797, 13.818], [4.118, 9.544, 10.227], [2.026, 1.396, 10.97], [2.982, 7.243, 10.802], [3.692, 7.479, 13.392], [5.616, 9.363, 14.824], [-0.001, 7.998, 15.024], [9.992, 4.644, 11.094], [1.808, 2.898, 6.006], [3.081, 8.616, 6.866], [0.338, 0.783, 16.578], [1.672, 9.166, 22.393], [9.192, 1.767, 14.756], [5.172, 9.164, 22.389], [4.975, 8.121, 17.854], [-0.07, 7.067, 18.291], [3.353, 5.632, 16.779], [3.423, 2.766, 21.955], [3.257, 3.053, 16.697], [3.401, 1.661, 18.228], [4.933, 3.988, 14.73], [7.073, 6.118, 16.614], [3.425, 4.236, 20.564], [6.924, 4.235, 20.573], [4.94, 4.262, 16.844], [1.681, 6.723, 22.337], [8.774, 8.179, 18.755], [-0.078, 4.239, 20.576], [6.921, 2.762, 21.959], [1.632, 2.887, 18.578], [6.526, 0.977, 16.564], [8.671, 6.722, 22.344], [3.486, 6.886, 18.318], [-0.113, 1.804, 18.309], [3.376, 10.571, 16.739], [7.23, 8.9, 17.078], [1.692, 5.612, 18.776], [1.676, 3.915, 22.385], [6.926, 1.51, 20.373], [5.413, 9.887, 16.786], [3.43, 6.764, 20.379], [-0.086, 1.513, 20.378], [5.046, 2.909, 18.422], [5.175, 5.353, 20.861], [-0.08, 9.484, 20.579], [6.925, 6.762, 20.382], [7.137, 5.917, 13.333], [3.421, 9.484, 20.572], [8.67, 3.913, 22.393], [8.696, 4.554, 16.878], [1.66, 4.365, 17.14], [3.423, 8.015, 21.966], [1.55, 9.73, 16.973], [-0.078, 8.018, 21.972], [8.672, 5.354, 20.869], [1.608, 0.294, 18.709], [5.173, 1.47, 22.325], [6.922, 8.014, 21.969], [3.421, 1.509, 20.373], [8.67, 0.346, 18.609], [6.924, 9.482, 20.574], [5.174, 6.72, 22.338], [9.14, 0.229, 13.544], [-0.08, 2.766, 21.963], [5.163, 0.376, 18.706], [5.173, 10.598, 20.856], [-0.076, 6.765, 20.387], [8.67, 9.166, 22.397], [1.67, 0.102, 20.862], [5.17, 3.912, 22.386], [6.965, 7.152, 18.279], [1.843, 8.133, 18.194], [0.016, 5.682, 16.871], [8.634, 5.7, 18.694], [1.67, 1.474, 22.33], [8.67, 0.102, 20.862], [6.879, 1.945, 18.216], [1.675, 5.355, 20.863], [6.98, 3.263, 12.22], [8.668, 1.471, 22.336], [0.02, 3.201, 16.581], [5.215, 5.641, 18.664], [5.586, 7.228, 11.285], [2.6, 5.159, 14.117], [8.645, 4.52, 14.939], [-0.173, 8.458, 16.663], [7.1, 7.445, 14.75], [8.41, 9.444, 17.958], [7.123, 3.067, 14.299], [10.189, 1.08, 12.214], [8.71, 2.936, 18.331], [1.505, 7.63, 11.456], [8.779, 5.558, 13.691], [4.118, 6.965, 11.915], [10.298, 1.958, 15.687], [6.849, 3.519, 16.746], [7.093, 0.933, 13.749], [9.281, 7.039, 14.622], [6.102, 5.806, 12.163]]}, "notes_on_the_results": {"known_limit": "Where our DFT code holds a lanthanide's 4f shell in the core, it uses pslibrary's PAW files with an added f projector. That projector was set by agreement with VASP, so a repeat in VASP isn't wholly independent. "}, "run_times": ["melt and quench of 2 cells with the learned potential PET-MAD, 64 runs (161 atoms): 2,638 to 6,477 s each on 4 vCPUs (AMD EPYC, Intel Xeon).", "r²SCAN relaxation in our DFT code, 128 runs (161 atoms): 132 to 972 s each on 16 vCPUs (AMD EPYC, Intel Xeon).", "HSE06 single point in our DFT code, 4 runs (161 atoms): 801 to 875 s each on 16 vCPUs (AMD EPYC, Intel Xeon)."]}